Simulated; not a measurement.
{"step": "SiH2I2* → SiH2I* + I*", "covered_by": "I*, 7 in the cell, or 6.1 a nm²", "face": "NiSi₂(111)", "about": "Part of a network of reactions for the thermal atomic layer deposition of NiSi2 on itself. The slab was cut from the crystal at rev-vdW-DF2's lattice (a = 5.437 Å), and is 10.9 Å thick, with its lowest 50% of atoms held and Si outermost. In rev-vdW-DF2 it had the lowest surface energy of 18 endings of 9 low-index faces that aren't polar, each in its smallest cell, at chemical potentials midway between those of the film's equilibria with its two neighbouring solids. In rev-vdW-DF2's tests of this slab with Cl, CO and an adatom, a finer k-mesh than the energies' moved an energy of adsorption by up to 0.02 eV (2.5%), a wider cell (where the site was the same) by 0.009 eV (1.1%), and more held layers by 0.01 eV (1.2%), where the percentages are of those energies' mean size.", "method": "Plane-wave PAW DFT in our DFT code. rev-vdW-DF2 made the structures and vibrations, from starts that learned potentials proposed, and r²SCAN+rVV10, optB88-vdW and RPBE are single points on those structures. optB88-vdW is close kin to rev-vdW-DF2, so their agreement shows little. RPBE has no dispersion, so it binds large fragments too weakly, to the slab and to each other. A star marks what is adsorbed. Energies are electronic, with no zero-point energy unless they say so. PET-MAD ran with D3 dispersion. The slab is Ni36Si72, with its lowest 54 atoms held, in a cell of 1.15 nm² by 30 Å, with a dipole correction. Its k-mesh is 2×2 shifted for structures and 3×3 shifted for energies, which are extrapolated from a Gaussian smearing of 0.2 eV. Each energy had a search for lower electronic states. rev-vdW-DF2's also tested for a magnet, and the other methods have spin only where it found one. In a bond or a structure the slab's atoms are marked (s) and the layer's (l), and z is from the slab's highest atom under the layer alone. Atoms count as bonded within 1.22 times the sum of their covalent radii plus 0.1 Å, and hollows of different stacking aren't told apart. Wavenumbers are with the slab held still, so by the reduced mass the stretch of a bond to one of its atoms is too low, by up to about half where that atom is much the lighter. The layer is held still too, so the stretch of a heavy atom's bond to one of its light atoms can be several times too low. The layer's copies are spectators, and whatever the equation names is added to them. Every structure has that same count, which stay whole on the slab but are arranged anew, and its energy is taken against the layer alone, as its own search arranged it, which needn't be the lowest way. What is added can squeeze the spectators into the rest of a small cell, which can cost more than on a wide face at this coverage. Only a metal atom that is added, bare or in a complex, may bond to spectators, and not if one of its ligands is their like. Any other bond to one counts as another species, and so as another step. Whether such a layer would form, or last at a process's temperature, isn't tested here. Each reactant and product is at its lowest found, in a cell of its own with the whole layer. But SiH2I2* was sought by landing the free molecule, so a lower form may lie behind a barrier. A path may pass through such a form, and the values still count from the given one.", "the_layer_alone_in_rev-vdW-DF2": {"copies_by_their_bonds": {"I to 1 Si": 7}}, "search": "The learned potential PET-MAD began 18 scans and 40 guesses with the bonds half made, tried tops in 96 further arrangements of the spectators, and refined the lowest. DFT tried 2 of its lowest paths, and a lower one may exist. Moves between sites, of the spectators too, are taken to be faster than the step.", "known_errors": ["Against 15 barriers of small molecules on Ru, Rh, Ir and NiAl, derived from measurements (three are those of functionals that match molecular beams, one of them RPBE), the mean absolute error was 0.41 eV (46% of the mean size) in rev-vdW-DF2, 0.50 (55%) in r²SCAN+rVV10, 0.35 (39%) in optB88-vdW and 0.16 (18%) in RPBE. On average rev-vdW-DF2 put the 7 from the gas 0.56 eV (77%) too low, the 5 splittings on the surface 0.29 eV (31%) too low and the 3 recombinations 0.28 eV (22%) too high. In rev-vdW-DF2, 29 differences between them of over 0.2 eV (0.87 on average) were 58% off, and 86% had the right sign. So rev-vdW-DF2 missed our pass mark (0.2 eV and 25%, with differences under 50% off and 85% right in sign). RPBE met it. Trends between faces are barely tested. No measured case had a halogen, a precursor or a large ligand, or was on Mo or a silicide.", "That check is of clean faces. Among spectators only two values were checked, water's binding among O on Ru and CO's barrier to burning among O on Rh (with 0.44 of a layer, against the measured 0.5), and the mean absolute error was 0.18 eV (20% of the mean size) in rev-vdW-DF2, 0.33 (37%) in r²SCAN+rVV10, 0.18 (21%) in optB88-vdW and 0.27 (30%) in RPBE. These are too few for a pass.", "A lower arrangement may exist. A fragment that is no step's reactant has seldom had such a start.", "Of 161 random states and tops on covered faces, a search twice as long from another seed found one lower by over 0.1 eV for 29 (18%), by 1.12 eV at most, and only a higher one for 25. It found one for 1 of the 2 that had none.", "In 14 random cases with no spin in the narrower cells, VASP's r²SCAN+rVV10 gave the saddles' heights over their two ends within 0.008 eV of this program's on average (1.0% of their mean size), and 0.04 eV at worst."], "outcome": "The top is a saddle that was converged on DFT's forces, with a negative curvature along its mode. DFT relaxations from its two sides gave the structures before and after it. Those could stop at 0.05 eV/Å, so either may be a shelf and no true minimum.", "top_above_the_reactants_eV": {"covered": {"rev-vdW-DF2": 0.73, "r²SCAN+rVV10": 0.76, "optB88-vdW": 0.87, "RPBE": 1.48, "range": "0.75 eV, 78% of their mean size (0.14 eV without RPBE)"}, "clean": {"rev-vdW-DF2": 0.24, "r²SCAN+rVV10": 0.31, "optB88-vdW": 0.26, "RPBE": 0.41}}, "top_above_the_free_molecule_eV": {"covered": {"rev-vdW-DF2": 0.22, "r²SCAN+rVV10": 0.12, "optB88-vdW": 0.2, "RPBE": 1.88, "range": "1.76 eV, 291% of their mean size (0.10 eV without RPBE)", "signs": "agree"}, "clean": {"rev-vdW-DF2": -0.3, "r²SCAN+rVV10": -0.24, "optB88-vdW": -0.39, "RPBE": 0.67}}, "top_above_the_products_eV": {"covered": {"rev-vdW-DF2": 0.7, "r²SCAN+rVV10": 0.87, "optB88-vdW": 0.72, "RPBE": 0.43, "range": "0.44 eV, 65% of their mean size (0.17 eV without RPBE)"}, "clean": {"rev-vdW-DF2": 1.31, "r²SCAN+rVV10": 1.54, "optB88-vdW": 1.33, "RPBE": 1.4}}, "reaction_energy_eV": {"covered": {"rev-vdW-DF2": 0.03, "r²SCAN+rVV10": -0.11, "optB88-vdW": 0.15, "RPBE": 1.05, "range": "1.16 eV, 346% of their mean size (0.26 eV without RPBE)", "signs": "differ"}, "clean": {"rev-vdW-DF2": -1.08, "r²SCAN+rVV10": -1.23, "optB88-vdW": -1.07, "RPBE": -0.99}}, "rise_of_the_top_from_the_clean_face_eV": {"rev-vdW-DF2": 0.52, "r²SCAN+rVV10": 0.36, "optB88-vdW": 0.59, "RPBE": 1.21, "range": "0.85 eV, 127% of their mean size (0.23 eV without RPBE)", "signs": "agree"}, "rates": {"about": "By transition-state theory, at kT/h over the highest in free energy of the top and the two sides, with no tunnelling, diffusion or count of equivalent paths. Where two fragments meet, a constant is per site, and is to be multiplied by both coverages. The adsorbate's atoms vibrate harmonically on a rigid slab, with imaginary modes and those under 50 cm⁻¹ raised to that, which understates the entropy of what is loosely bound. They leave out the layer's own vibrations and the entropy of its arrangements.", "°C": [200, 300, 400], "forward": {"rev-vdW-DF2_zero_point_change_to_the_top_eV": -0.05, "rev-vdW-DF2_prefactor_over_the_top_at_300_°C_per_s": "1.1e+12", "log10_rate_constant_per_s": {"rev-vdW-DF2": [4.7, 6.0, 6.9], "r²SCAN+rVV10": [4.4, 5.8, 6.7], "optB88-vdW": [3.2, 4.8, 5.9], "RPBE": [-3.2, -0.5, 1.4], "range": [7.9, 6.5, 5.5], "range_without_RPBE": [1.5, 1.2, 1.0]}}, "backward": {"rev-vdW-DF2_zero_point_change_to_the_top_eV": -0.04, "rev-vdW-DF2_prefactor_over_the_top_at_300_°C_per_s": "6.9e+12", "log10_rate_constant_per_s": {"rev-vdW-DF2": [5.8, 7.0, 7.9], "r²SCAN+rVV10": [4.0, 5.5, 6.6], "optB88-vdW": [5.5, 6.8, 7.7], "RPBE": [8.6, 9.4, 9.9], "range": [4.6, 3.9, 3.3], "range_without_RPBE": [1.8, 1.5, 1.3]}}, "from_the_gas": {"about": "Of an ideal gas that is trapped at every collision, and then either leaves or takes this step, on 15 sites a nm². It assumes a free way to where the path begins, which may be a ready hole in the layer, so the real chance may be orders of magnitude lower.", "collisions_per_site_and_s_at_10_Pa": [4800.0, 4400.0, 4000.0], "log10_chance_per_collision_if_the_way_in_is_free": {"rev-vdW-DF2": [-7.2, -6.7, -6.3], "r²SCAN+rVV10": [-6.2, -5.8, -5.5], "optB88-vdW": [-7.1, -6.5, -6.1], "RPBE": [-24.9, -21.3, -18.7], "range": [18.7, 15.5, 13.2], "range_without_RPBE": [1.0, 0.9, 0.8]}}}, "in_rev-vdW-DF2": {"apart": {"SiH2I2*": "it lies clear of the slab", "I*": "I to 1 Si", "SiH2I*": "Si to 1 Si; I to 1 Si"}, "along_the_path": {"before": {"eV_against_the_top_on_the_structures_mesh": -0.72, "parting_I1–Si2_Å": 2.46, "bonded": "it lies clear of the slab"}, "top": {"eV_against_the_top_on_the_structures_mesh": 0.0, "parting_I1–Si2_Å": 2.82, "bonded": "I to 1 Si; Si to 1 Si"}, "after": {"eV_against_the_top_on_the_structures_mesh": -0.34, "parting_I1–Si2_Å": 3.57, "bonded": "I to 1 Si; Si to 1 Si"}}, "at_the_top": {"bonds_to_the_slab_Å": {"I1–Si(s)": [2.66], "Si2–Si(s)": [2.6]}, "own_bonds_Å": {"I1–Si2": 2.82, "Si2–H3": 1.49, "Si2–H4": 1.5, "Si2–I5": 2.49}, "bader_charge_e": -0.07, "bader_charges_e": {"I1": -0.3, "Si2": 1.82, "H3": -0.55, "H4": -0.55, "I5": -0.49}, "work_function_eV": {"the_layer_alone": 5.1, "with_it": 5.04}, "wavenumbers_cm-1": "137i 29 35 55 65 78 113 208 306 519 594 637 697 1965 2057", "to_the_nearest_spectators_Å": ["H3–I(l) 2.43", "H4–I(l) 2.45", "I1–I(l) 3.96"], "structure_Å": "I1 0.00 0.00 2.63; Si2 2.81 0.01 2.43; H3 2.64 1.48 2.23; H4 2.63 -1.45 2.19; I5 3.78 -0.03 4.72; Si(s) -0.25 -0.02 -0.02; Si(s) 3.61 -0.03 -0.05; I(l) 1.49 3.62 2.45; I(l) 1.48 -3.60 2.44; I(l) -2.23 3.27 2.45"}}, "notes": ["The two faces' tops are bound in unlike ways, so their difference includes a change of path.", "In RPBE the reactant lies above the free molecule at this structure, so barriers and rates from that state mean little there."], "run_times": ["a search for a fragment's layers with the learned potential PET-MAD (119 atoms): 1,634 s on 16 vCPUs (AMD EPYC).", "anneals by molecular dynamics, and relaxations with a learned potential, and not DFT (115 atoms): 102 s on one shared H100.", "relaxations with a learned potential, and not DFT (115 atoms): 1 s on one shared H100.", "rev-vdW-DF2 relaxation of a slab in our DFT code, 4 runs (115 atoms): 81 to 157 s each on 16 vCPUs (AMD EPYC).", "rev-vdW-DF2 single point on a slab in our DFT code, with a search for lower electronic states, 4 runs (115 to 120 atoms): 59 to 1,362 s each on 16 vCPUs (AMD EPYC, Intel Xeon).", "a search for a fragment's poses with the learned potential PET-MAD (113 atoms): 579 s on 16 vCPUs (AMD EPYC).", "a search for a step's saddles with the learned potential PET-MAD, 2 runs (113 to 120 atoms): 2,064 to 2,275 s each on 16 vCPUs (AMD EPYC, Intel Xeon).", "a search for a fragment's poses among spectators with the learned potential PET-MAD (120 atoms): 482 s on 16 vCPUs (Intel Xeon).", "rev-vdW-DF2 search for a saddle and its ends in our DFT code, with the learned potential PET-MAD choosing the steps (120 atoms): 1,058 s on 16 vCPUs (Intel Xeon).", "r²SCAN+rVV10 single point on a slab in our DFT code, with a search for lower electronic states, 2 runs (115 to 120 atoms): 188 to 676 s each on 16 vCPUs (AMD EPYC, Intel Xeon).", "optB88-vdW single point on a slab in our DFT code, with a search for lower electronic states, 2 runs (115 to 120 atoms): 47 to 265 s each on 16 vCPUs (AMD EPYC, Intel Xeon).", "RPBE single point on a slab in our DFT code, with a search for lower electronic states, 2 runs (115 to 120 atoms): 58 to 95 s each on 16 vCPUs (AMD EPYC, Intel Xeon).", "rev-vdW-DF2 force constants of an adsorbate by finite differences in our DFT code (120 atoms): 1,165 s on 16 vCPUs (Intel Xeon)."]}